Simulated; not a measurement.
{"step": "CHNH* → CH* + NH*", "face": "ε-TaN(10-11)", "about": "Part of a network of reactions for the thermal atomic layer deposition of TaN on itself. The slab was cut from the crystal at rev-vdW-DF2's lattice (a = 5.210, c = 2.913 Å), and is 9.2 Å thick, with its lowest 58% of atoms held and N outermost. In rev-vdW-DF2 it had the lowest surface energy of 12 endings with the film's own formula, of 4 low-index faces that aren't polar, each in its smallest cell. In rev-vdW-DF2's tests of this slab with Cl, CO and an adatom, a finer k-mesh than the energies' moved an energy of adsorption by up to 0.02 eV (0.7%), a wider cell (where the site was the same) by 0.006 eV (0.3%), and more held layers by 0.03 eV (1.1%), where the percentages are of those energies' mean size. Vibrations are taken on a rigid slab, so by the reduced mass the stretch of a bond to one of its N, other than H's, can be a quarter or more too low. The film is taken to be this form of the crystal, though it may grow in another, or be amorphous.", "method": "Plane-wave PAW DFT in our DFT code. rev-vdW-DF2 made the structures and vibrations, from starts that learned potentials proposed, and r²SCAN+rVV10, optB88-vdW and RPBE are single points on those structures. optB88-vdW is close kin to rev-vdW-DF2, so their agreement shows little, and RPBE has no dispersion, so it binds large fragments too weakly. A star marks what is adsorbed. Each fragment is alone in its cell on a clean face, where a film that grows is crowded and rough. Energies are electronic, with no zero-point energy unless they say so. The slab is Ta48N48, with its lowest 56 atoms held, in a cell of 1.12 nm² by 25 Å, with a dipole correction. Its k-mesh is 2×2 shifted for structures and 3×3 shifted for energies, which are extrapolated from a Gaussian smearing of 0.2 eV. Each energy had a search for lower electronic states. rev-vdW-DF2's also tested for a magnet, and the other methods have spin only where it found one. Wavenumbers are with the slab held still, so by the reduced mass the stretch of a bond to one of its atoms is too low, by up to about half where that atom is much the lighter. Reactants and products are each at their lowest found, and apart, from runs that aren't among those timed here. Atoms count as bonded within 1.22 times the sum of their covalent radii plus 0.1 Å, and hollows of different stacking aren't told apart.", "search": "The learned potential PET-MAD began 18 scans and 40 guesses with the bonds half made, and refined the lowest, which it also tried at 24 other places. Another learned potential climbed from 32 copies of the lowest tops. DFT tried 2 of the lowest paths, and a lower one may exist. Moves between sites and conformers are taken to be faster than the step. One calculator jumped between all these structures, which is the likely cause of any warning on its trajectory's energy.", "known_errors": ["Against 15 barriers of small molecules on Ru, Rh, Ir and NiAl, derived from measurements (three are those of functionals that match molecular beams, one of them RPBE), the mean absolute error was 0.41 eV (46% of the mean size) in rev-vdW-DF2, 0.50 (55%) in r²SCAN+rVV10, 0.35 (39%) in optB88-vdW and 0.16 (18%) in RPBE. On average rev-vdW-DF2 put the 7 from the gas 0.56 eV (77%) too low, the 5 splittings on the surface 0.29 eV (31%) too low and the 3 recombinations 0.28 eV (22%) too high. In rev-vdW-DF2, 29 differences between them of over 0.2 eV (0.87 on average) were 58% off, and 86% had the right sign. So rev-vdW-DF2 missed our pass mark (0.2 eV and 25%, with differences under 50% off and 85% right in sign). RPBE met it. Trends between faces are barely tested. No measured case had a halogen, a precursor or a large ligand, or was on Mo or a silicide.", "A random 162 steps were searched again on PET-MAD alone, about three times as hard and from another seed. In rev-vdW-DF2 its top was over 0.1 eV lower (about 14% of a typical barrier) in 24, and that much higher in 11. Only 10 of the lower ones were converged saddles that lead to the products, and those were at most 0.5 eV lower.", "As a test of the program alone, VASP made r²SCAN+rVV10 single points on the same structures for 1099 steps of smaller fragments without spin. Its barriers differed from our DFT code's by a mean 0.004 eV (0.6% of their mean size), and by at most 0.03."], "outcome": "The top is a saddle that was converged on DFT's forces, with a negative curvature along its mode. DFT relaxations from its two sides gave the structures before and after it. Those could stop at 0.05 eV/Å, so either may be a shelf and no true minimum.", "top_above_the_reactants_eV": {"rev-vdW-DF2": 1.69, "r²SCAN+rVV10": 1.78, "optB88-vdW": 1.65, "RPBE": 1.74, "range": "0.13 eV, 8% of their mean size (0.13 eV without RPBE)"}, "reaction_energy_eV": {"rev-vdW-DF2": -0.8, "r²SCAN+rVV10": -0.86, "optB88-vdW": -0.9, "RPBE": -0.94, "range": "0.14 eV, 16% of their mean size (0.10 eV without RPBE)", "signs": "agree"}, "rates": {"about": "By transition-state theory, at kT/h over the highest in free energy of the top and the two sides, with no tunnelling, diffusion or count of equivalent paths. Where two fragments meet, a constant is per site, and is to be multiplied by both coverages. The adsorbate's atoms vibrate harmonically on a rigid slab, with imaginary modes and those under 50 cm⁻¹ raised to that, which understates the entropy of what is loosely bound.", "°C": [200, 300, 400], "forward": {"rev-vdW-DF2_zero_point_change_to_the_top_eV": -0.11, "rev-vdW-DF2_prefactor_over_the_top_at_300_°C_per_s": "1.2e+13", "log10_rate_constant_per_s": {"rev-vdW-DF2": [-3.8, -0.8, 1.3], "r²SCAN+rVV10": [-4.8, -1.6, 0.7], "optB88-vdW": [-3.4, -0.4, 1.7], "RPBE": [-4.3, -1.2, 1.0], "range": [1.4, 1.2, 1.0], "range_without_RPBE": [1.4, 1.2, 1.0]}}, "backward": {"rev-vdW-DF2_zero_point_change_to_the_top_eV": -0.02, "rev-vdW-DF2_prefactor_over_the_top_at_300_°C_per_s": "5.0e+12", "log10_rate_constant_per_s": {"rev-vdW-DF2": [-13.7, -9.1, -5.8], "r²SCAN+rVV10": [-15.3, -10.4, -6.9], "optB88-vdW": [-14.3, -9.6, -6.2], "RPBE": [-15.7, -10.7, -7.2], "range": [2.0, 1.6, 1.4], "range_without_RPBE": [1.6, 1.3, 1.1]}}}, "in_rev-vdW-DF2": {"apart": {"CHNH*": "C to 3 Ta; N to 2 Ta", "CH*": "C to 3 Ta", "NH*": "N to 3 Ta"}, "along_the_path": {"before": {"eV_against_the_top_on_the_structures_mesh": -1.51, "parting_C1–N3_Å": 1.42, "bonded": "C to 2 Ta; N to 2 Ta"}, "top": {"eV_against_the_top_on_the_structures_mesh": 0.0, "parting_C1–N3_Å": 2.22, "bonded": "C to 3 Ta; N to 2 Ta"}, "after": {"eV_against_the_top_on_the_structures_mesh": -0.2, "parting_C1–N3_Å": 2.71, "bonded": "C to 2 Ta; N to 2 Ta"}}, "at_the_top": {"bonds_to_the_slab_Å": {"C1–Ta(s)": [2.17, 2.2, 2.71], "N3–Ta(s)": [2.02, 2.09]}, "own_bonds_Å": {"C1–H2": 1.1, "N3–H4": 1.02}, "bader_charge_e": -1.64, "bader_charges_e": {"C1": -0.82, "H2": 0.06, "N3": -1.25, "H4": 0.37}, "work_function_eV": {"clean": 4.28, "with_it": 4.22}, "d_band_centre_of_the_bonded_atoms_when_clean_eV": 0.9, "largest_move_of_a_slab_atom_Å": 0.13, "wavenumbers_cm-1": "367i 213 423 457 506 533 575 683 748 812 3023 3391", "structure_Å": "C1 0.00 0.00 0.62; H2 0.11 0.24 1.69; N3 1.36 1.75 0.55; H4 1.97 1.72 1.37; Ta(s) 1.93 0.69 -1.15; Ta(s) -1.53 0.63 -0.78; Ta(s) 0.65 -1.78 -0.48; Ta(s) 0.67 3.33 -0.50"}}, "run_times": ["a search for a fragment's poses with the learned potential PET-MAD (100 atoms): 172 s on 16 vCPUs (AMD EPYC).", "a search for a step's saddles with the learned potential PET-MAD (100 atoms): 1,571 s on 16 vCPUs (Intel Xeon).", "rev-vdW-DF2 search for a saddle and its ends in our DFT code, with the learned potential PET-MAD choosing the steps (100 atoms): 816 s on 16 vCPUs (AMD EPYC).", "rev-vdW-DF2 relaxation of a slab in our DFT code (96 atoms): 72 s on 16 vCPUs (AMD EPYC).", "rev-vdW-DF2 single point on a slab in our DFT code, with a search for lower electronic states, 3 runs (96 to 100 atoms): 51 to 1,028 s each on 16 vCPUs (AMD EPYC, Intel Xeon).", "r²SCAN+rVV10 single point on a slab in our DFT code, with a search for lower electronic states, 2 runs (96 to 100 atoms): 432 to 514 s each on 16 vCPUs (AMD EPYC, Intel Xeon).", "optB88-vdW single point on a slab in our DFT code, with a search for lower electronic states, 2 runs (96 to 100 atoms): 78 to 148 s each on 16 vCPUs (AMD EPYC, Intel Xeon).", "RPBE single point on a slab in our DFT code, with a search for lower electronic states, 2 runs (96 to 100 atoms): 88 to 153 s each on 16 vCPUs (Intel Xeon).", "searches for saddles and their ends with a learned potential, and not DFT (100 atoms): 18 s on one shared H100.", "rev-vdW-DF2 force constants of an adsorbate by finite differences in our DFT code (100 atoms): 834 s on 16 vCPUs (AMD EPYC)."]}